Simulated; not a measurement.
{"formula": "Fe2O3", "space_group": "R-3c", "property": "the elastic constants, and the bulk, shear and Young's moduli", "method": {"name": "small strains, starting from the crystal as relaxed in BEEF-vdW", "program": "VASP 6.6.1", "run_in": "BEEF-vdW", "as_run": ["VASP strained the relaxed crystal, in BEEF-vdW."], "in_general": "The cell is strained slightly along each independent direction, its atoms are relaxed, and the elastic constants are read from the stresses, in the ground state's own method and magnetic order. The moduli are Hill's means for a dense polycrystal at 0 K. They say how a perfect crystal gives at first, and nothing of when it yields or breaks. Our DFT code, VASP or ABINIT gives the forces and stresses, and our own scripts fit the constants to them. Outside our DFT code they also relax the atoms, and they correct VASP's stress for its cutoff."}, "notes": ["VASP strained the relaxed crystal, in BEEF-vdW."], "values": {"bulk_modulus_in_GPa": 168, "shear_modulus_in_GPa": 68, "Young's_modulus_in_GPa": 179}, "structure": {"cell": {"a": 5.056, "c": 13.951}, "sites": [["Fe", "12c", 0, 0, 0.143], ["O", "18e", 0.3094, 0, 0.25]], "relaxed_in": "BEEF-vdW", "starting_structure": "a measured one from the Crystallography Open Database"}, "notes_on_the_results": {"notes": ["Elastic constants in GPa (atoms relaxed under strains of about 1%, x along a and y in the plane of a and b): C₁₁ = 283, C₁₂ = 135, C₁₃ = 107, C₃₃ = 251, C₄₄ = 59.2, C₁₄ = 15.3.", "A polycrystal, by Hill's mean: bulk modulus 168 GPa, shear modulus 67.5 GPa, Young's modulus 179 GPa, Poisson's ratio 0.32."]}, "run_times": {"this_calculation": ["The learned potential PET-OMat, finite-difference Hessian to precondition DFT's relaxation, 5 runs (10 atoms): 11 s each on 4 vCPUs (AMD EPYC), summing to 55 s.", "VASP, BEEF-vdW relaxation in a fixed cell for the elastic constants, 5 runs (10 atoms, 448 k-points, spin-polarised): from 6.2 min (2 steps) to 22 min (4 steps) on 16 vCPUs (AMD EPYC), summing to 82 min.", "Together these used 22 vCPU-hours."]}}